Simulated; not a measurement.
{"formula": "BaPdAs", "space_group": "I4_1md", "property": "orbital make-up of the electronic states", "method": {"name": "r²SCAN+rVV10, with Löwdin's projections of the states", "program": "our DFT code", "known_error": "In our tests on 61 crystals, our DFT code and VASP agreed within 0.05 eV on a centre and 1 point on a share nine times in ten, but another choice of orbitals often changes a share by 10 to 60% of itself, and typically moves a centre by 0.1 eV, or by 0.3 for an early metal's d and 0.7 for a metal's p."}, "notes": ["Our DFT code projects the states on free atoms' orbitals, made orthogonal by Löwdin's method, and our own script averages over energy, so counts and shares are approximate.", "A shell's centre is the mean energy of the middle 80% of its filled states, over all its element's atoms, and its marks are the means around their 10% and 90% points. Its count includes its share of the bonds, so a formally empty shell has one too.", "Energies are from the Fermi level, and states are counted down to −12 eV, or −17 for Ba 5p, As 4s and As 4p. A shell may have gaps between its marks, so its centre is a mean and needn't be a level. Weight in a distant band can pull a mark far out, and the centre too.", "Densities of states are of both spins, and are converged to about 5%, except beside narrow peaks and in dips. Those at the Fermi level are averaged over about 0.1 eV, so beside a steep edge they take in its tail.", "The rest of the states lies in shells that aren't named, such as most elements' outer s, or in no orbital, as between the atoms. Most metals' empty p shells aren't projected on, so their neighbours' counts and shares take in part of that weight.", "The empty d shell of Ba is projected on for the shares, and not for the counts.", "The d shell of Ba is wide enough to take in part of the neighbours' states, so its weight at the Fermi level can be too high.", "These states are calculated without spin–orbit coupling, which would split Ba 5p."], "caution": "The crystal's structure or ground state is in some doubt; see the notes after the results.", "values": {"filled_shells": {"Ba 5p": {"electrons_per_atom": 6.0, "centre_eV": -13.08, "lower_mark_eV": -13.4, "upper_mark_eV": -12.0}, "Pd 4d": {"electrons_per_atom": 9.4, "centre_eV": -2.8, "lower_mark_eV": -4.0, "upper_mark_eV": -1.4}, "As 4s": {"electrons_per_atom": 1.7, "centre_eV": -10.43, "lower_mark_eV": -11.8, "upper_mark_eV": -7.2}, "As 4p": {"electrons_per_atom": 4.2, "centre_eV": -2.38, "lower_mark_eV": -4.3, "upper_mark_eV": -0.5}}, "states_at_the_fermi_level_per_eV_per_atom": 0.54, "mean_states_per_eV_per_atom_in_ranges_from_the_fermi_level": {"−1.5 to 0 eV": 0.72, "−0.3 to 0 eV": 0.59, "0 to 0.3 eV": 0.51, "0 to 1.5 eV": 0.27}, "shares_at_the_fermi_level_percent": {"As 4p": 49, "Pd 4d": 27, "Ba 5d": 17, "As 4s": 1, "the rest": 6}, "states_at_the_fermi_level_per_eV_per_atom_of_its_element": {"Ba 5d": 0.28, "Pd 4d": 0.43, "As 4s": 0.013, "As 4p": 0.79}}, "structure": {"cell": {"a": 4.483, "c": 15.158}, "sites": [["Ba", "4a", 0, 0, 0], ["Pd", "4a", 0, 0, 0.4146], ["As", "4a", 0, 0, 0.5816]], "relaxed_in": "r²SCAN+rVV10", "starting_structure": "a calculated one from the Alexandria database"}, "ground_state": {"method": "r²SCAN+rVV10", "program": "our DFT code", "energy_above_hull_meV_per_atom": 14, "magnetic_order": "none"}, "notes_on_the_results": {"notes": ["Within 1.5 eV of the Fermi level the density of states, per eV and atom and averaged over about 0.1 eV, is highest (1.30) at −0.90 eV. It stays above half of that from −1.28 to −0.68 eV. Unaveraged, it is under 0.002, as in a gap or a very light band, from about +1.03 to +1.33 eV.", "The remaining notes are on the crystal's structure and ground state.", "The crystal lies 14 meV per atom above another structure of this formula, one built by analogy with a form of SrPdAs, in space group P6_3/mmc.", "Another structure of this formula, one from the Materials Project in space group P-6m2, lies 12 meV per atom below the crystal."]}, "run_times": {"this_property": ["Our DFT code, r²SCAN+rVV10 single point with density of states, 2 runs (6 atoms, 8×8×8 k-mesh, 15×15×15 k-mesh for the density of states): 31 to 43 s each on 16 vCPUs (Intel Xeon).", "Of these, the runs added for the analysis of the shells (methods run: r²SCAN+rVV10) used 11 vCPU-minutes.", "Of these, the runs added for the analysis of the Fermi level (methods run: r²SCAN+rVV10) used 8.3 vCPU-minutes.", "A calculation may also rest on runs that weren't added for it."]}}